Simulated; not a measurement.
{"formula": "Ba3Y(BO3)3", "space_group": "R-3", "property": "Bader charges", "method": {"name": "r²SCAN, with Bader's analysis of the density", "program": "our DFT code", "known_error": "In our tests on over 100 crystals, our DFT code's and VASP's mean charges of an element differed by 0.01 e in the median, and by about 0.3 e at most, in perchlorates, where our DFT code's match a calculation with all the electrons."}, "notes": ["Sites are numbered by element in the order of the structure's list, and are given only where an element's atoms differ by 0.05 e or more.", "A Bader charge is not an oxidation state: in a salt it's usually smaller, and in an alloy it also counts how the atoms share the space.", "Our own script averages the atoms' charges, and gives any maximum of the density on a bond between two like atoms of a non-metal or metalloid to those atoms.", "The remaining notes are on the crystal's structure and ground state.", "The gap in r²SCAN is typically 20 to 30% too narrow, by our tests."], "caution": "The crystal's structure or ground state is in some doubt; see the notes after the results.", "structure": {"cell": {"a": 12.907, "c": 9.579}, "sites": [["Ba", "18f", 0.04, 0.4687, 0.3088], ["Y", "3a", 0, 0, 0], ["Y", "3b", 0, 0, 0.5], ["B", "18f", 0.0573, 0.1936, 0.2357], ["O", "18f", 0.0082, 0.2595, 0.1882], ["O", "18f", 0.0396, 0.8825, 0.1455], ["O", "18f", 0.0524, 0.1662, 0.3766]], "relaxed_in": "r²SCAN", "starting_structure": "a calculated one from the Materials Cloud three-dimensional crystals database, as copied in the data set Massive Atomic Diversity"}, "values": {"mean_charges_e": {"Ba": 1.62, "Y": 2.28, "B": 2.39, "O": -1.59}, "charges_of_unlike_sites_e": {"Y1": 2.31, "Y2": 2.26}, "mean_basin_volumes_Å3": {"Ba": 23.6, "Y": 12.4, "B": 1.6, "O": 15.8}}, "ground_state": {"method": "r²SCAN", "program": "our DFT code", "energy_above_hull_meV_per_atom": 6, "magnetic_order": "none"}, "notes_on_the_results": {"notes": ["The remaining notes are on the crystal's structure and ground state.", "The crystal lies 6 meV per atom above another structure of this formula, one from the Materials Project in space group P6_3cm."]}, "run_times": {"this_property": ["Our DFT code, r²SCAN single point with Bader charges (32 atoms, 100 k-points): 13 s on 16 vCPUs (AMD EPYC)."]}}